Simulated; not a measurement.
{"formula": "NiAu3Zn6", "space_group": "P2_1/m", "property": "Bader charges", "method": {"name": "r²SCAN, with Bader's analysis of the density", "program": "our DFT code", "known_error": "In our tests on over 100 crystals, our DFT code's and VASP's mean charges of an element differed by 0.01 e in the median, and by about 0.3 e at most, in perchlorates, where our DFT code's match a calculation with all the electrons."}, "notes": ["Sites are numbered by element in the order of the structure's list, and are given only where an element's atoms differ by 0.05 e or more.", "A Bader charge is not an oxidation state: in a salt it's usually smaller, and in an alloy it also counts how the atoms share the space.", "Our own script averages the atoms' charges, and gives any maximum of the density on a bond between two like atoms of a non-metal or metalloid to those atoms.", "Electrons between the atoms, as in an electride, count as an atom's unless the density has a maximum there.", "The values leave out spin–orbit coupling."], "values": {"mean_charges_e": {"Ni": -0.18, "Au": -0.72, "Zn": 0.39}, "charges_of_unlike_sites_e": {"Au1": -0.68, "Au2": -0.83, "Au3": -0.63, "Zn1": 0.52, "Zn2": 0.34, "Zn3": 0.38, "Zn4": 0.33, "Zn5": 0.38, "Zn6": 0.38}, "mean_basin_volumes_Å3": {"Ni": 12.8, "Au": 20.0, "Zn": 12.1}}, "structure": {"cell": {"a": 7.356, "b": 4.398, "c": 9.644, "beta": 111.1}, "sites": [["Ni", "2e", 0.1091, 0.25, 0.0721], ["Au", "2e", 0.3366, 0.25, 0.8811], ["Au", "2e", 0.7061, 0.25, 0.4815], ["Au", "2e", 0.9152, 0.25, 0.2707], ["Zn", "2e", 0.1089, 0.25, 0.5728], ["Zn", "2e", 0.2961, 0.25, 0.3535], ["Zn", "2e", 0.4854, 0.25, 0.1737], ["Zn", "2e", 0.5016, 0.25, 0.6648], ["Zn", "2e", 0.7389, 0.25, 0.9733], ["Zn", "2e", 0.9251, 0.25, 0.7974]], "relaxed_in": "r²SCAN", "starting_structure": "a calculated one from the Alexandria database"}, "ground_state": {"method": "r²SCAN", "program": "our DFT code", "energy_above_hull_meV_per_atom": 38, "magnetic_order": "none"}, "run_times": {"this_property": ["Our DFT code, r²SCAN single point with Bader charges (20 atoms, 320 k-points): 57 s on 16 vCPUs (Intel Xeon)."]}}